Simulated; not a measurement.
{"material": "amorphous Zr₀.₆Hf₀.₄O₁.₂₂N₀.₅₂ on GaN", "family": "amorphous insulators on GaN and silicon carbide", "design": {"channel": "GaN", "host": "Zr", "guest": "Hf", "share": 0.4, "nitrogen": 0.3}, "what": "one periodic stack of amorphous Zr₀.₆Hf₀.₄O₁.₂₂N₀.₅₂ and GaN(0001), with two interfaces", "formula": "Ga120Hf16Zr24H18N144O53", "method": "Quenched from the melt with the learned potential PET-MAD, and partly relaxed in r²SCAN with the channel's inner planes held. The barriers use this stack's line-up, HSE06 edges for the channel, and dielectric-dependent PBE0 edges for the vibrating glass. The channel is two mirrored halves, whose backs are capped with hydrogen and face each other across a gap.", "check_against_measurements": {"summary": "Barriers for holes were compared with 18 photoemission values from three groups, mostly of simple oxides on GaN. A change of insulator within one group's values was 0.63 eV off, against 1.03 eV for predicting no change, but among the metal oxides alone it was hardly better than predicting no change. Barriers for electrons failed the same check (1.6 eV off, no better than no change), and oxynitrides, the interface's own dipole and the other properties are unchecked.", "properties": {"barrier for holes": {"bar": "missed, with an error in a change of 0.63 eV, where 0.5 was allowed and predicting no change gives 1.03", "least_change_taken_as_resolved": "0.65 eV"}}, "failed": {"barrier for electrons": "an error in a change of 1.63 eV, against a bar of 0.50 and 1.60 for predicting no change"}}, "known_limit": "Against 12 measured cases on GaN and SiC, ten of this method's conduction edges were within about 0.8 eV, as often high as low. MgO's was about 3 eV too low, and that of an oxide of Al and Ti 1.5 eV too high. So a change in the barrier for electrons between insulators was no better than predicting none.", "caveats": ["By our own rule, a cell is partly crystallised if its cations' strongest Bragg peak is over half a perfect crystal's. Glassy ones have 0.15 to 0.4 of it, and some lie between.", "The hybrid's gaps of these glasses can miss those of real films by about 2 eV either way. Silica's is 9.9 eV against a measured 8.9 (Afanas'ev and Stesmans, 2000), and MgO's barriers on GaN are 2.3 eV for holes and 0.1 for electrons, against a measured 1.2 and 2.8 (Supardan and colleagues, 2019)."], "against_photoemission": "This very pair wasn't compared. In the check's ZrO₂ on GaN, the insulator's conduction edge over the channel's valence edge is 0.32 eV below one group's measured value, and the barrier for holes is 0.75 eV above one group's measured value. Nitrogen moves the valence edge, and this design may miss by another amount.", "quench_ps": 13.8, "partly_crystallised": false, "strongest_bragg_peak_of_the_cations": 0.389, "barriers_ev": {"electrons": 0.443, "holes": 0.344}, "r2scan_gap_at_one_k_point_ev": 2.112, "largest_force_left_ev_angstrom": 0.116, "structure_from_learned_potential": {"lattice_angstrom": [[9.567, 5.524, 0.0], [-9.567, 5.524, 0.0], [0.0, 0.0, 44.584]], "sites_fractional": [["Ga", 0.0026, 0.5025, 0.6274], ["Ga", 0.1697, 0.8371, 0.6282], ["Ga", 0.9993, 0.9971, 0.6304], ["Ga", 0.1665, 0.3329, 0.6304], ["Ga", 0.3325, 0.6687, 0.6289], ["Ga", 0.3341, 0.1679, 0.63], ["Ga", 0.4984, 0.5019, 0.6294], ["Ga", 0.6664, 0.8337, 0.6288], ["Ga", 0.5034, 0.0025, 0.6284], ["Ga", 0.6655, 0.3321, 0.6268], ["Ga", 0.8301, 0.6674, 0.6264], ["Ga", 0.8364, 0.1697, 0.6308], ["N", 0.1685, 0.6702, 0.6142], ["N", 0.3368, 0.0036, 0.6148], ["N", 0.1651, 0.1651, 0.616], ["N", 0.3306, 0.5003, 0.6152], ["N", 0.5005, 0.8343, 0.6149], ["N", 0.4986, 0.3356, 0.6148], ["N", 0.6627, 0.6672, 0.6142], ["N", 0.8344, 0.9999, 0.6158], ["N", 0.6704, 0.1678, 0.6141], ["N", 0.8331, 0.5006, 0.6141], ["N", 0.0007, 0.833, 0.6145], ["N", 0.0022, 0.3345, 0.6148], ["Ga", 0.1672, 0.6673, 0.5706], ["Ga", 0.3341, 0.0009, 0.571], ["Ga", 0.1663, 0.1665, 0.5717], ["Ga", 0.3325, 0.4998, 0.5713], ["Ga", 0.5001, 0.8335, 0.571], ["Ga", 0.4994, 0.3337, 0.571], ["Ga", 0.6654, 0.6666, 0.5706], ["Ga", 0.8338, 0.0002, 0.5716], ["Ga", 0.6678, 0.1667, 0.5707], ["Ga", 0.8335, 0.5, 0.5704], ["Ga", 0.0005, 0.8339, 0.5708], ["Ga", 0.0004, 0.3328, 0.5712], ["N", 0.0, 0.5, 0.5567], ["N", 0.1667, 0.8333, 0.5567], ["N", 0.0, 0.0, 0.5567], ["N", 0.1667, 0.3333, 0.5567], ["N", 0.3333, 0.6667, 0.5567], ["N", 0.3333, 0.1667, 0.5567], ["N", 0.5, 0.5, 0.5567], ["N", 0.6667, 0.8333, 0.5567], ["N", 0.5, 0.0, 0.5567], ["N", 0.6667, 0.3333, 0.5567], ["N", 0.8333, 0.6667, 0.5567], ["N", 0.8333, 0.1667, 0.5567], ["Ga", 0.0, 0.5, 0.5128], ["Ga", 0.1667, 0.8333, 0.5128], ["Ga", 0.0, 0.0, 0.5128], ["Ga", 0.1667, 0.3333, 0.5128], ["Ga", 0.3333, 0.6667, 0.5128], ["Ga", 0.3333, 0.1667, 0.5128], ["Ga", 0.5, 0.5, 0.5128], ["Ga", 0.6667, 0.8333, 0.5128], ["Ga", 0.5, 0.0, 0.5128], ["Ga", 0.6667, 0.3333, 0.5128], ["Ga", 0.8333, 0.6667, 0.5128], ["Ga", 0.8333, 0.1667, 0.5128], ["N", 0.1667, 0.6667, 0.4985], ["N", 0.3333, 1.0, 0.4985], ["N", 0.1667, 0.1667, 0.4985], ["N", 0.3333, 0.5, 0.4985], ["N", 0.5, 0.8333, 0.4985], ["N", 0.5, 0.3333, 0.4985], ["N", 0.6667, 0.6667, 0.4985], ["N", 0.8333, 1.0, 0.4985], ["N", 0.6667, 0.1667, 0.4985], ["N", 0.8333, 0.5, 0.4985], ["N", 0.0, 0.8333, 0.4985], ["N", 1.0, 0.3333, 0.4985], ["Ga", 0.1667, 0.6667, 0.4546], ["Ga", 0.3333, 1.0, 0.4546], ["Ga", 0.1667, 0.1667, 0.4546], ["Ga", 0.3333, 0.5, 0.4546], ["Ga", 0.5, 0.8333, 0.4546], ["Ga", 0.5, 0.3333, 0.4546], ["Ga", 0.6667, 0.6667, 0.4546], ["Ga", 0.8333, 1.0, 0.4546], ["Ga", 0.6667, 0.1667, 0.4546], ["Ga", 0.8333, 0.5, 0.4546], ["Ga", 0.0, 0.8333, 0.4546], ["Ga", 1.0, 0.3333, 0.4546], ["N", 0.0, 0.5, 0.4402], ["N", 0.1667, 0.8333, 0.4402], ["N", 0.0, 0.0, 0.4402], ["N", 0.1667, 0.3333, 0.4402], ["N", 0.3333, 0.6667, 0.4402], ["N", 0.3333, 0.1667, 0.4402], ["N", 0.5, 0.5, 0.4402], ["N", 0.6667, 0.8333, 0.4402], ["N", 0.5, 0.0, 0.4402], ["N", 0.6667, 0.3333, 0.4402], ["N", 0.8333, 0.6667, 0.4402], ["N", 0.8333, 0.1667, 0.4402], ["Ga", 0.0, 0.5, 0.3963], ["Ga", 0.1667, 0.8333, 0.3963], ["Ga", 0.0, 0.0, 0.3963], ["Ga", 0.1667, 0.3333, 0.3963], ["Ga", 0.3333, 0.6667, 0.3963], ["Ga", 0.3333, 0.1667, 0.3963], ["Ga", 0.5, 0.5, 0.3963], ["Ga", 0.6667, 0.8333, 0.3963], ["Ga", 0.5, 0.0, 0.3963], ["Ga", 0.6667, 0.3333, 0.3963], ["Ga", 0.8333, 0.6667, 0.3963], ["Ga", 0.8333, 0.1667, 0.3963], ["N", 0.1667, 0.6667, 0.382], ["N", 0.3333, 1.0, 0.382], ["N", 0.1667, 0.1667, 0.382], ["N", 0.3333, 0.5, 0.382], ["N", 0.5, 0.8333, 0.382], ["N", 0.5, 0.3333, 0.382], ["N", 0.6667, 0.6667, 0.382], ["N", 0.8333, 1.0, 0.382], ["N", 0.6667, 0.1667, 0.382], ["N", 0.8333, 0.5, 0.382], ["N", 0.0, 0.8333, 0.382], ["N", 1.0, 0.3333, 0.382], ["H", 0.3333, 1.0, 0.3591], ["H", 0.1667, 0.1667, 0.3591], ["H", 0.3333, 0.5, 0.3591], ["H", 0.5, 0.8333, 0.3591], ["H", 0.6667, 0.6667, 0.3591], ["H", 0.6667, 0.1667, 0.3591], ["H", 0.8333, 0.5, 0.3591], ["H", 0.0, 0.8333, 0.3591], ["H", 1.0, 0.3333, 0.3591], ["Ga", 0.9961, 0.4967, 0.0003], ["Ga", 0.1627, 0.8289, 0.0015], ["Ga", 0.9939, 0.9929, 0.9978], ["Ga", 0.1641, 0.3289, 0.9997], ["Ga", 0.3271, 0.6624, 0.0003], ["Ga", 0.3328, 0.165, 0.9975], ["Ga", 0.4966, 0.4932, 0.0006], ["Ga", 0.6647, 0.8304, 0.003], ["Ga", 0.5018, 0.9989, 0.9994], ["Ga", 0.6625, 0.3307, 0.9965], ["Ga", 0.8251, 0.6588, 0.0017], ["Ga", 0.8313, 0.1631, 0.9971], ["N", 0.1626, 0.6633, 0.0147], ["N", 0.3327, 0.9978, 0.0131], ["N", 0.1635, 0.1605, 0.0129], ["N", 0.3291, 0.4956, 0.0143], ["N", 0.496, 0.8313, 0.0144], ["N", 0.4979, 0.3273, 0.014], ["N", 0.6615, 0.662, 0.0156], ["N", 0.8324, 0.9994, 0.014], ["N", 0.6668, 0.1666, 0.0127], ["N", 0.8272, 0.4924, 0.014], ["N", 0.9954, 0.8291, 0.0143], ["N", 0.9967, 0.3282, 0.0138], ["Ga", 0.1661, 0.666, 0.0585], ["Ga", 0.3338, 0.0006, 0.0577], ["Ga", 0.1666, 0.1658, 0.0573], ["Ga", 0.3327, 0.4992, 0.0581], ["Ga", 0.4991, 0.8334, 0.0584], ["Ga", 0.5002, 0.3321, 0.0577], ["Ga", 0.6659, 0.6657, 0.059], ["Ga", 0.8344, 0.0012, 0.058], ["Ga", 0.6674, 0.1675, 0.0572], ["Ga", 0.832, 0.498, 0.058], ["Ga", 0.9994, 0.8335, 0.0582], ["Ga", 0.9995, 0.3321, 0.0577], ["N", 0.0, 0.5, 0.0726], ["N", 0.1667, 0.8333, 0.0726], ["N", 0.0, 0.0, 0.0726], ["N", 0.1667, 0.3333, 0.0726], ["N", 0.3333, 0.6667, 0.0726], ["N", 0.3333, 0.1667, 0.0726], ["N", 0.5, 0.5, 0.0726], ["N", 0.6667, 0.8333, 0.0726], ["N", 0.5, 0.0, 0.0726], ["N", 0.6667, 0.3333, 0.0726], ["N", 0.8333, 0.6667, 0.0726], ["N", 0.8333, 0.1667, 0.0726], ["Ga", 0.0, 0.5, 0.1165], ["Ga", 0.1667, 0.8333, 0.1165], ["Ga", 0.0, 0.0, 0.1165], ["Ga", 0.1667, 0.3333, 0.1165], ["Ga", 0.3333, 0.6667, 0.1165], ["Ga", 0.3333, 0.1667, 0.1165], ["Ga", 0.5, 0.5, 0.1165], ["Ga", 0.6667, 0.8333, 0.1165], ["Ga", 0.5, 0.0, 0.1165], ["Ga", 0.6667, 0.3333, 0.1165], ["Ga", 0.8333, 0.6667, 0.1165], ["Ga", 0.8333, 0.1667, 0.1165], ["N", 0.1667, 0.6667, 0.1309], ["N", 0.3333, 1.0, 0.1309], ["N", 0.1667, 0.1667, 0.1309], ["N", 0.3333, 0.5, 0.1309], ["N", 0.5, 0.8333, 0.1309], ["N", 0.5, 0.3333, 0.1309], ["N", 0.6667, 0.6667, 0.1309], ["N", 0.8333, 1.0, 0.1309], ["N", 0.6667, 0.1667, 0.1309], ["N", 0.8333, 0.5, 0.1309], ["N", 0.0, 0.8333, 0.1309], ["N", 1.0, 0.3333, 0.1309], ["Ga", 0.1667, 0.6667, 0.1748], ["Ga", 0.3333, 1.0, 0.1748], ["Ga", 0.1667, 0.1667, 0.1748], ["Ga", 0.3333, 0.5, 0.1748], ["Ga", 0.5, 0.8333, 0.1748], ["Ga", 0.5, 0.3333, 0.1748], ["Ga", 0.6667, 0.6667, 0.1748], ["Ga", 0.8333, 1.0, 0.1748], ["Ga", 0.6667, 0.1667, 0.1748], ["Ga", 0.8333, 0.5, 0.1748], ["Ga", 0.0, 0.8333, 0.1748], ["Ga", 1.0, 0.3333, 0.1748], ["N", 0.0, 0.5, 0.1891], ["N", 0.1667, 0.8333, 0.1891], ["N", 0.0, 0.0, 0.1891], ["N", 0.1667, 0.3333, 0.1891], ["N", 0.3333, 0.6667, 0.1891], ["N", 0.3333, 0.1667, 0.1891], ["N", 0.5, 0.5, 0.1891], ["N", 0.6667, 0.8333, 0.1891], ["N", 0.5, 0.0, 0.1891], ["N", 0.6667, 0.3333, 0.1891], ["N", 0.8333, 0.6667, 0.1891], ["N", 0.8333, 0.1667, 0.1891], ["Ga", 0.0, 0.5, 0.233], ["Ga", 0.1667, 0.8333, 0.233], ["Ga", 0.0, 0.0, 0.233], ["Ga", 0.1667, 0.3333, 0.233], ["Ga", 0.3333, 0.6667, 0.233], ["Ga", 0.3333, 0.1667, 0.233], ["Ga", 0.5, 0.5, 0.233], ["Ga", 0.6667, 0.8333, 0.233], ["Ga", 0.5, 0.0, 0.233], ["Ga", 0.6667, 0.3333, 0.233], ["Ga", 0.8333, 0.6667, 0.233], ["Ga", 0.8333, 0.1667, 0.233], ["N", 0.1667, 0.6667, 0.2474], ["N", 0.3333, 1.0, 0.2474], ["N", 0.1667, 0.1667, 0.2474], ["N", 0.3333, 0.5, 0.2474], ["N", 0.5, 0.8333, 0.2474], ["N", 0.5, 0.3333, 0.2474], ["N", 0.6667, 0.6667, 0.2474], ["N", 0.8333, 1.0, 0.2474], ["N", 0.6667, 0.1667, 0.2474], ["N", 0.8333, 0.5, 0.2474], ["N", 0.0, 0.8333, 0.2474], ["N", 1.0, 0.3333, 0.2474], ["H", 0.3333, 1.0, 0.2703], ["H", 0.1667, 0.1667, 0.2703], ["H", 0.3333, 0.5, 0.2703], ["H", 0.5, 0.8333, 0.2703], ["H", 0.6667, 0.6667, 0.2703], ["H", 0.6667, 0.1667, 0.2703], ["H", 0.8333, 0.5, 0.2703], ["H", 0.0, 0.8333, 0.2703], ["H", 1.0, 0.3333, 0.2703], ["Hf", 0.3288, 0.9761, 0.9356], ["Zr", 0.9684, 0.6457, 0.7599], ["O", 0.6573, 0.8215, 0.9609], ["Zr", 0.1826, 0.0052, 0.7008], ["N", 0.9613, 0.687, 0.7136], ["N", 0.9838, 0.6709, 0.8927], ["N", 0.5103, 0.8372, 0.7253], ["N", 0.7158, 0.0413, 0.8932], ["Zr", 0.1584, 0.6853, 0.6963], ["Zr", 0.1493, 0.9276, 0.8087], ["N", 0.3518, 0.0145, 0.7255], ["O", 0.6543, 0.1457, 0.724], ["O", 0.417, 0.2305, 0.8408], ["O", 0.6644, 0.6902, 0.7231], ["O", 0.1721, 0.0599, 0.8455], ["O", 0.6573, 0.8301, 0.6719], ["Hf", 0.7981, 0.959, 0.9306], ["N", 0.8513, 0.1728, 0.6728], ["O", 0.013, 0.9262, 0.7312], ["N", 0.1022, 0.286, 0.8486], ["Hf", 0.5216, 0.8751, 0.8766], ["O", 0.4846, 0.1524, 0.9045], ["O", 0.708, 0.3364, 0.8397], ["Zr", 0.2723, 0.4402, 0.8788], ["Zr", 0.8369, 0.4711, 0.877], ["O", 0.5777, 0.9626, 0.782], ["O", 0.8467, 0.9577, 0.7823], ["O", 0.0028, 0.5008, 0.8475], ["O", 0.409, 0.4598, 0.8367], ["N", 0.1728, 0.9832, 0.9045], ["Zr", 0.3624, 0.1685, 0.761], ["O", 0.809, 0.9706, 0.7241], ["Zr", 0.18, 0.688, 0.8762], ["O", 0.1893, 0.8502, 0.67], ["Zr", 0.5664, 0.5145, 0.7524], ["Hf", 0.6886, 0.0177, 0.6955], ["O", 0.1469, 0.4854, 0.9019], ["N", 0.5662, 0.234, 0.787], ["O", 0.351, 0.6836, 0.7819], ["N", 0.3393, 0.1731, 0.6727], ["O", 0.3193, 0.9742, 0.785], ["Hf", 0.0059, 0.3353, 0.6972], ["N", 0.9613, 0.7733, 0.7916], ["O", 0.8294, 0.1761, 0.8353], ["N", 0.9765, 0.969, 0.9542], ["O", 0.0227, 0.2661, 0.7376], ["Zr", 0.6664, 0.6639, 0.8817], ["N", 0.8238, 0.1549, 0.9532], ["Hf", 0.6636, 0.8612, 0.7587], ["O", 0.6175, 0.7814, 0.8445], ["Zr", 0.9013, 0.0991, 0.8669], ["O", 0.6423, 0.3143, 0.9532], ["O", 0.1694, 0.3298, 0.6732], ["O", 0.9948, 0.1532, 0.9071], ["O", 0.16, 0.8309, 0.9586], ["Zr", 0.3433, 0.0447, 0.869], ["O", 0.7995, 0.6537, 0.6677], ["O", 0.7186, 0.602, 0.8387], ["Zr", 0.0249, 0.8702, 0.8734], ["Zr", 0.9687, 0.7786, 0.937], ["Zr", 0.4419, 0.6454, 0.8199], ["O", 0.0009, 0.4865, 0.9595], ["O", 0.825, 0.2572, 0.7852], ["Zr", 0.6422, 0.1354, 0.8146], ["O", 0.335, 0.662, 0.9589], ["O", 0.2961, 0.285, 0.9012], ["N", 0.2182, 0.1806, 0.7275], ["N", 0.1794, 0.8384, 0.8478], ["N", 0.3503, 0.866, 0.8973], ["O", 0.9982, 0.9582, 0.6716], ["O", 0.1752, 0.521, 0.7148], ["O", 0.4674, 0.5375, 0.901], ["O", 0.5934, 0.7847, 0.9064], ["Hf", 0.3385, 0.3358, 0.6983], ["O", 0.7534, 0.5061, 0.763], ["Hf", 0.482, 0.6759, 0.6972], ["O", 0.6658, 0.4804, 0.8941], ["O", 0.1691, 0.3809, 0.7935], ["Hf", 0.5747, 0.3873, 0.8214], ["Hf", 0.3889, 0.8793, 0.7554], ["O", 0.844, 0.3367, 0.9052], ["Zr", 0.1927, 0.5176, 0.76], ["N", 0.1711, 0.1129, 0.7865], ["Hf", 0.0072, 0.3501, 0.9349], ["Zr", 0.5111, 0.1739, 0.6962], ["Zr", 0.2396, 0.2544, 0.8223], ["Hf", 0.9946, 0.361, 0.8185], ["O", 0.3355, 0.6877, 0.6709], ["N", 0.3372, 0.6545, 0.8563], ["N", 0.5182, 0.3307, 0.7253], ["Zr", 0.4933, 0.3533, 0.928], ["O", 0.6646, 0.3356, 0.6687], ["O", 0.3962, 0.509, 0.7291], ["N", 0.8456, 0.8228, 0.9018], ["O", 0.9042, 0.9319, 0.8443], ["O", 0.8749, 0.4054, 0.7222], ["Zr", 0.6717, 0.1687, 0.9285], ["Hf", 0.8343, 0.5046, 0.6887], ["Zr", 0.8549, 0.8093, 0.7009], ["O", 0.1443, 0.3065, 0.9569], ["O", 0.4345, 0.3738, 0.7844], ["Zr", 0.1558, 0.142, 0.933], ["O", 0.5008, 0.0098, 0.8459], ["N", 0.0051, 0.5147, 0.67], ["Zr", 0.0252, 0.0947, 0.7531], ["N", 0.3333, 0.1605, 0.954], ["O", 0.5362, 0.0265, 0.6696], ["N", 0.498, 0.4873, 0.9584], ["O", 0.1889, 0.7216, 0.7441], ["O", 0.0292, 0.5138, 0.7807], ["Hf", 0.7962, 0.7859, 0.8116], ["O", 0.5083, 0.0105, 0.9561], ["Hf", 0.488, 0.6515, 0.9418], ["O", 0.8213, 0.6444, 0.9605], ["O", 0.474, 0.5119, 0.6707], ["N", 0.6158, 0.6858, 0.7845], ["Hf", 0.7248, 0.3027, 0.7551]]}, "structure_after_r2scan": {"lattice_angstrom": [[9.567, 5.524, 0.0], [-9.567, 5.524, 0.0], [0.0, 0.0, 44.584]], "sites_fractional": [["Ga", 0.0051, 0.5057, 0.6282], ["Ga", 0.1723, 0.8403, 0.6286], ["Ga", 0.0016, 0.9999, 0.6307], ["Ga", 0.1686, 0.3357, 0.6306], ["Ga", 0.3352, 0.6717, 0.6291], ["Ga", 0.3365, 0.171, 0.6306], ["Ga", 0.5007, 0.5049, 0.6297], ["Ga", 0.6688, 0.8367, 0.6294], ["Ga", 0.5058, 0.0055, 0.6288], ["Ga", 0.6677, 0.3351, 0.6273], ["Ga", 0.8322, 0.6704, 0.6268], ["Ga", 0.8388, 0.1729, 0.6315], ["N", 0.171, 0.6732, 0.6144], ["N", 0.3392, 0.0066, 0.615], ["N", 0.1673, 0.1679, 0.6162], ["N", 0.3328, 0.503, 0.6153], ["N", 0.5032, 0.8373, 0.6151], ["N", 0.5009, 0.3385, 0.6151], ["N", 0.6649, 0.6702, 0.6144], ["N", 0.8365, 0.0027, 0.6161], ["N", 0.6726, 0.1709, 0.6144], ["N", 0.8355, 0.5036, 0.6144], ["N", 0.0029, 0.8355, 0.6147], ["N", 0.0044, 0.3375, 0.6152], ["Ga", 0.1674, 0.6676, 0.5709], ["Ga", 0.3345, 0.0013, 0.5712], ["Ga", 0.1666, 0.1668, 0.5719], ["Ga", 0.3327, 0.5, 0.5715], ["Ga", 0.5004, 0.8338, 0.5712], ["Ga", 0.4996, 0.3339, 0.5712], ["Ga", 0.6656, 0.6669, 0.5708], ["Ga", 0.834, 0.0006, 0.5718], ["Ga", 0.668, 0.1669, 0.571], ["Ga", 0.8337, 0.5002, 0.5707], ["Ga", 0.0008, 0.8341, 0.571], ["Ga", 0.0005, 0.3332, 0.5715], ["N", 0.0, 0.5, 0.5567], ["N", 0.1667, 0.8333, 0.5567], ["N", 0.0, 0.0, 0.5567], ["N", 0.1667, 0.3333, 0.5567], ["N", 0.3333, 0.6667, 0.5567], ["N", 0.3333, 0.1667, 0.5567], ["N", 0.5, 0.5, 0.5567], ["N", 0.6667, 0.8333, 0.5567], ["N", 0.5, 0.0, 0.5567], ["N", 0.6667, 0.3333, 0.5567], ["N", 0.8333, 0.6667, 0.5567], ["N", 0.8333, 0.1667, 0.5567], ["Ga", 0.0, 0.5, 0.5128], ["Ga", 0.1667, 0.8333, 0.5128], ["Ga", 0.0, 0.0, 0.5128], ["Ga", 0.1667, 0.3333, 0.5128], ["Ga", 0.3333, 0.6667, 0.5128], ["Ga", 0.3333, 0.1667, 0.5128], ["Ga", 0.5, 0.5, 0.5128], ["Ga", 0.6667, 0.8333, 0.5128], ["Ga", 0.5, 0.0, 0.5128], ["Ga", 0.6667, 0.3333, 0.5128], ["Ga", 0.8333, 0.6667, 0.5128], ["Ga", 0.8333, 0.1667, 0.5128], ["N", 0.1667, 0.6667, 0.4985], ["N", 0.3333, 1.0, 0.4985], ["N", 0.1667, 0.1667, 0.4985], ["N", 0.3333, 0.5, 0.4985], ["N", 0.5, 0.8333, 0.4985], ["N", 0.5, 0.3333, 0.4985], ["N", 0.6667, 0.6667, 0.4985], ["N", 0.8333, 1.0, 0.4985], ["N", 0.6667, 0.1667, 0.4985], ["N", 0.8333, 0.5, 0.4985], ["N", 0.0, 0.8333, 0.4985], ["N", 1.0, 0.3333, 0.4985], ["Ga", 0.1667, 0.6667, 0.4546], ["Ga", 0.3333, 1.0, 0.4546], ["Ga", 0.1667, 0.1667, 0.4546], ["Ga", 0.3333, 0.5, 0.4546], ["Ga", 0.5, 0.8333, 0.4546], ["Ga", 0.5, 0.3333, 0.4546], ["Ga", 0.6667, 0.6667, 0.4546], ["Ga", 0.8333, 1.0, 0.4546], ["Ga", 0.6667, 0.1667, 0.4546], ["Ga", 0.8333, 0.5, 0.4546], ["Ga", 0.0, 0.8333, 0.4546], ["Ga", 1.0, 0.3333, 0.4546], ["N", 0.0, 0.5, 0.4402], ["N", 0.1667, 0.8333, 0.4402], ["N", 0.0, 0.0, 0.4402], ["N", 0.1667, 0.3333, 0.4402], ["N", 0.3333, 0.6667, 0.4402], ["N", 0.3333, 0.1667, 0.4402], ["N", 0.5, 0.5, 0.4402], ["N", 0.6667, 0.8333, 0.4402], ["N", 0.5, 0.0, 0.4402], ["N", 0.6667, 0.3333, 0.4402], ["N", 0.8333, 0.6667, 0.4402], ["N", 0.8333, 0.1667, 0.4402], ["Ga", 0.0, 0.5, 0.3963], ["Ga", 0.1667, 0.8333, 0.3963], ["Ga", 0.0, 0.0, 0.3963], ["Ga", 0.1667, 0.3333, 0.3963], ["Ga", 0.3333, 0.6667, 0.3963], ["Ga", 0.3333, 0.1667, 0.3963], ["Ga", 0.5, 0.5, 0.3963], ["Ga", 0.6667, 0.8333, 0.3963], ["Ga", 0.5, 0.0, 0.3963], ["Ga", 0.6667, 0.3333, 0.3963], ["Ga", 0.8333, 0.6667, 0.3963], ["Ga", 0.8333, 0.1667, 0.3963], ["N", 0.1667, 0.6667, 0.382], ["N", 0.3333, 1.0, 0.382], ["N", 0.1667, 0.1667, 0.382], ["N", 0.3333, 0.5, 0.382], ["N", 0.5, 0.8333, 0.382], ["N", 0.5, 0.3333, 0.382], ["N", 0.6667, 0.6667, 0.382], ["N", 0.8333, 1.0, 0.382], ["N", 0.6667, 0.1667, 0.382], ["N", 0.8333, 0.5, 0.382], ["N", 0.0, 0.8333, 0.382], ["N", 1.0, 0.3333, 0.382], ["H", 0.3333, 1.0, 0.3591], ["H", 0.1667, 0.1667, 0.3591], ["H", 0.3333, 0.5, 0.3591], ["H", 0.5, 0.8333, 0.3591], ["H", 0.6667, 0.6667, 0.3591], ["H", 0.6667, 0.1667, 0.3591], ["H", 0.8333, 0.5, 0.3591], ["H", 0.0, 0.8333, 0.3591], ["H", 1.0, 0.3333, 0.3591], ["Ga", 0.9966, 0.4957, 0.0009], ["Ga", 0.1638, 0.8288, 0.0017], ["Ga", 0.9942, 0.9925, 0.9978], ["Ga", 0.1633, 0.3282, 1.0], ["Ga", 0.3282, 0.6622, 0.0009], ["Ga", 0.3329, 0.1648, 0.9977], ["Ga", 0.4974, 0.4937, 0.0006], ["Ga", 0.6657, 0.8304, 0.0031], ["Ga", 0.5019, 0.9987, 0.9997], ["Ga", 0.6625, 0.3305, 0.9968], ["Ga", 0.827, 0.6591, 0.0021], ["Ga", 0.831, 0.163, 0.9971], ["N", 0.1632, 0.6631, 0.015], ["N", 0.3332, 0.9975, 0.0135], ["N", 0.1636, 0.1603, 0.0132], ["N", 0.3292, 0.4948, 0.0146], ["N", 0.4972, 0.8315, 0.0147], ["N", 0.4984, 0.3277, 0.0142], ["N", 0.6629, 0.6623, 0.0158], ["N", 0.8328, 0.9993, 0.0141], ["N", 0.6667, 0.1665, 0.013], ["N", 0.8278, 0.4919, 0.0143], ["N", 0.9968, 0.8291, 0.0146], ["N", 0.9965, 0.3274, 0.0142], ["Ga", 0.1662, 0.6661, 0.0585], ["Ga", 0.3339, 0.0006, 0.0577], ["Ga", 0.1665, 0.1657, 0.0573], ["Ga", 0.3326, 0.4989, 0.0582], ["Ga", 0.4993, 0.8336, 0.0584], ["Ga", 0.5002, 0.3321, 0.0577], ["Ga", 0.666, 0.6658, 0.0589], ["Ga", 0.8345, 0.0013, 0.0579], ["Ga", 0.6674, 0.1675, 0.0572], ["Ga", 0.8319, 0.4979, 0.058], ["Ga", 0.9995, 0.8336, 0.0582], ["Ga", 0.9994, 0.3319, 0.0578], ["N", 0.0, 0.5, 0.0726], ["N", 0.1667, 0.8333, 0.0726], ["N", 0.0, 0.0, 0.0726], ["N", 0.1667, 0.3333, 0.0726], ["N", 0.3333, 0.6667, 0.0726], ["N", 0.3333, 0.1667, 0.0726], ["N", 0.5, 0.5, 0.0726], ["N", 0.6667, 0.8333, 0.0726], ["N", 0.5, 0.0, 0.0726], ["N", 0.6667, 0.3333, 0.0726], ["N", 0.8333, 0.6667, 0.0726], ["N", 0.8333, 0.1667, 0.0726], ["Ga", 0.0, 0.5, 0.1165], ["Ga", 0.1667, 0.8333, 0.1165], ["Ga", 0.0, 0.0, 0.1165], ["Ga", 0.1667, 0.3333, 0.1165], ["Ga", 0.3333, 0.6667, 0.1165], ["Ga", 0.3333, 0.1667, 0.1165], ["Ga", 0.5, 0.5, 0.1165], ["Ga", 0.6667, 0.8333, 0.1165], ["Ga", 0.5, 0.0, 0.1165], ["Ga", 0.6667, 0.3333, 0.1165], ["Ga", 0.8333, 0.6667, 0.1165], ["Ga", 0.8333, 0.1667, 0.1165], ["N", 0.1667, 0.6667, 0.1309], ["N", 0.3333, 1.0, 0.1309], ["N", 0.1667, 0.1667, 0.1309], ["N", 0.3333, 0.5, 0.1309], ["N", 0.5, 0.8333, 0.1309], ["N", 0.5, 0.3333, 0.1309], ["N", 0.6667, 0.6667, 0.1309], ["N", 0.8333, 1.0, 0.1309], ["N", 0.6667, 0.1667, 0.1309], ["N", 0.8333, 0.5, 0.1309], ["N", 0.0, 0.8333, 0.1309], ["N", 1.0, 0.3333, 0.1309], ["Ga", 0.1667, 0.6667, 0.1748], ["Ga", 0.3333, 1.0, 0.1748], ["Ga", 0.1667, 0.1667, 0.1748], ["Ga", 0.3333, 0.5, 0.1748], ["Ga", 0.5, 0.8333, 0.1748], ["Ga", 0.5, 0.3333, 0.1748], ["Ga", 0.6667, 0.6667, 0.1748], ["Ga", 0.8333, 1.0, 0.1748], ["Ga", 0.6667, 0.1667, 0.1748], ["Ga", 0.8333, 0.5, 0.1748], ["Ga", 0.0, 0.8333, 0.1748], ["Ga", 1.0, 0.3333, 0.1748], ["N", 0.0, 0.5, 0.1891], ["N", 0.1667, 0.8333, 0.1891], ["N", 0.0, 0.0, 0.1891], ["N", 0.1667, 0.3333, 0.1891], ["N", 0.3333, 0.6667, 0.1891], ["N", 0.3333, 0.1667, 0.1891], ["N", 0.5, 0.5, 0.1891], ["N", 0.6667, 0.8333, 0.1891], ["N", 0.5, 0.0, 0.1891], ["N", 0.6667, 0.3333, 0.1891], ["N", 0.8333, 0.6667, 0.1891], ["N", 0.8333, 0.1667, 0.1891], ["Ga", 0.0, 0.5, 0.233], ["Ga", 0.1667, 0.8333, 0.233], ["Ga", 0.0, 0.0, 0.233], ["Ga", 0.1667, 0.3333, 0.233], ["Ga", 0.3333, 0.6667, 0.233], ["Ga", 0.3333, 0.1667, 0.233], ["Ga", 0.5, 0.5, 0.233], ["Ga", 0.6667, 0.8333, 0.233], ["Ga", 0.5, 0.0, 0.233], ["Ga", 0.6667, 0.3333, 0.233], ["Ga", 0.8333, 0.6667, 0.233], ["Ga", 0.8333, 0.1667, 0.233], ["N", 0.1667, 0.6667, 0.2474], ["N", 0.3333, 1.0, 0.2474], ["N", 0.1667, 0.1667, 0.2474], ["N", 0.3333, 0.5, 0.2474], ["N", 0.5, 0.8333, 0.2474], ["N", 0.5, 0.3333, 0.2474], ["N", 0.6667, 0.6667, 0.2474], ["N", 0.8333, 1.0, 0.2474], ["N", 0.6667, 0.1667, 0.2474], ["N", 0.8333, 0.5, 0.2474], ["N", 0.0, 0.8333, 0.2474], ["N", 1.0, 0.3333, 0.2474], ["H", 0.3333, 1.0, 0.2703], ["H", 0.1667, 0.1667, 0.2703], ["H", 0.3333, 0.5, 0.2703], ["H", 0.5, 0.8333, 0.2703], ["H", 0.6667, 0.6667, 0.2703], ["H", 0.6667, 0.1667, 0.2703], ["H", 0.8333, 0.5, 0.2703], ["H", 0.0, 0.8333, 0.2703], ["H", 1.0, 0.3333, 0.2703], ["Hf", 0.3299, 0.9777, 0.9355], ["Zr", 0.9737, 0.6533, 0.7604], ["O", 0.6597, 0.8232, 0.9613], ["Zr", 0.1864, 0.0112, 0.7011], ["N", 0.9659, 0.6936, 0.7137], ["N", 0.9881, 0.6756, 0.8932], ["N", 0.5139, 0.8416, 0.7256], ["N", 0.7189, 0.0462, 0.8934], ["Zr", 0.1655, 0.6925, 0.6965], ["Zr", 0.1552, 0.9355, 0.8087], ["N", 0.3546, 0.0212, 0.7261], ["O", 0.6566, 0.1492, 0.7245], ["O", 0.422, 0.2392, 0.8415], ["O", 0.671, 0.7002, 0.7241], ["O", 0.1759, 0.0664, 0.846], ["O", 0.6642, 0.8361, 0.6726], ["Hf", 0.7995, 0.9599, 0.9302], ["N", 0.856, 0.1802, 0.6736], ["O", 0.0161, 0.9322, 0.7315], ["N", 0.1048, 0.2914, 0.8494], ["Hf", 0.5249, 0.8791, 0.8759], ["O", 0.4836, 0.1563, 0.9055], ["O", 0.7104, 0.3417, 0.84], ["Zr", 0.2762, 0.4464, 0.8789], ["Zr", 0.8394, 0.4767, 0.8768], ["O", 0.5814, 0.9655, 0.7826], ["O", 0.8501, 0.962, 0.7831], ["O", 0.0073, 0.5049, 0.8482], ["O", 0.4124, 0.465, 0.8377], ["N", 0.1744, 0.9867, 0.9052], ["Zr", 0.3668, 0.1755, 0.7613], ["O", 0.815, 0.9813, 0.7247], ["Zr", 0.1839, 0.695, 0.8758], ["O", 0.194, 0.8559, 0.6703], ["Zr", 0.5731, 0.522, 0.7527], ["Hf", 0.6926, 0.0236, 0.6959], ["O", 0.1522, 0.4894, 0.9029], ["N", 0.5697, 0.2406, 0.7875], ["O", 0.3536, 0.6889, 0.7818], ["N", 0.3433, 0.1786, 0.6734], ["O", 0.3268, 0.9822, 0.7856], ["Hf", 0.0115, 0.3432, 0.6976], ["N", 0.967, 0.7779, 0.7931], ["O", 0.8336, 0.1845, 0.8356], ["N", 0.9773, 0.9699, 0.9547], ["O", 0.0325, 0.2796, 0.7387], ["Zr", 0.6673, 0.6674, 0.8816], ["N", 0.8217, 0.156, 0.9536], ["Hf", 0.6692, 0.8663, 0.759], ["O", 0.6184, 0.7834, 0.8447], ["Zr", 0.9036, 0.1054, 0.8667], ["O", 0.6411, 0.3153, 0.9541], ["O", 0.1738, 0.3363, 0.6733], ["O", 0.9931, 0.1531, 0.9077], ["O", 0.1624, 0.833, 0.9591], ["Zr", 0.3488, 0.0529, 0.8687], ["O", 0.8036, 0.6591, 0.668], ["O", 0.725, 0.6068, 0.8395], ["Zr", 0.0294, 0.8768, 0.8735], ["Zr", 0.9708, 0.778, 0.9368], ["Zr", 0.4424, 0.648, 0.8196], ["O", 0.0022, 0.4838, 0.9603], ["O", 0.8276, 0.2665, 0.7852], ["Zr", 0.6467, 0.1402, 0.8143], ["O", 0.3383, 0.6649, 0.96], ["O", 0.2976, 0.2907, 0.9023], ["N", 0.2214, 0.1866, 0.7277], ["N", 0.185, 0.8477, 0.8484], ["N", 0.3549, 0.8709, 0.8975], ["O", 0.002, 0.9649, 0.6719], ["O", 0.1838, 0.5294, 0.7149], ["O", 0.4704, 0.5421, 0.9016], ["O", 0.5971, 0.7911, 0.9066], ["Hf", 0.3411, 0.3414, 0.6982], ["O", 0.7594, 0.5138, 0.7637], ["Hf", 0.4863, 0.6813, 0.6975], ["O", 0.6697, 0.4857, 0.8952], ["O", 0.1777, 0.3936, 0.7949], ["Hf", 0.5793, 0.3935, 0.8214], ["Hf", 0.3937, 0.8857, 0.7555], ["O", 0.844, 0.3432, 0.906], ["Zr", 0.1941, 0.5218, 0.7602], ["N", 0.1755, 0.1204, 0.7868], ["Hf", 0.0078, 0.3516, 0.9345], ["Zr", 0.5154, 0.179, 0.6964], ["Zr", 0.2432, 0.2616, 0.8227], ["Hf", 0.9978, 0.3685, 0.8185], ["O", 0.3401, 0.6926, 0.6709], ["N", 0.3424, 0.6595, 0.8571], ["N", 0.5265, 0.3351, 0.7262], ["Zr", 0.4952, 0.3586, 0.9277], ["O", 0.6693, 0.3417, 0.6691], ["O", 0.4036, 0.5138, 0.7289], ["N", 0.8474, 0.8219, 0.9026], ["O", 0.9037, 0.9343, 0.8454], ["O", 0.8797, 0.4122, 0.7227], ["Zr", 0.6725, 0.1724, 0.9284], ["Hf", 0.8391, 0.5112, 0.6891], ["Zr", 0.859, 0.8162, 0.7008], ["O", 0.1398, 0.3048, 0.9578], ["O", 0.44, 0.3812, 0.7845], ["Zr", 0.1563, 0.1437, 0.9331], ["O", 0.5072, 0.0198, 0.8467], ["N", 0.0102, 0.5203, 0.6708], ["Zr", 0.0289, 0.1016, 0.753], ["N", 0.3324, 0.1625, 0.9547], ["O", 0.5398, 0.0302, 0.6699], ["N", 0.5002, 0.4923, 0.9587], ["O", 0.193, 0.7283, 0.7444], ["O", 0.0346, 0.5227, 0.7816], ["Hf", 0.8004, 0.7907, 0.8121], ["O", 0.5076, 0.0132, 0.9569], ["Hf", 0.4897, 0.6561, 0.9416], ["O", 0.8273, 0.6463, 0.9613], ["O", 0.4797, 0.5174, 0.671], ["N", 0.6192, 0.6901, 0.7853], ["Hf", 0.7255, 0.3097, 0.7551]]}, "definitions": "The barrier for holes is the channel's valence edge less the insulator's, and that for electrons is the insulator's conduction edge less the channel's. By our own rule, the glass's valence edge passes over one filled level for every 20 anions, which in oxides usually puts it 0.2 to 0.7 eV under the highest, and with nitrogen can put it further. Its conduction edge passes over up to as many empty levels that are spread over fewer than ten atoms.", "run_times": ["r²SCAN and HSE06 on the channel's crystal (4 atoms): 11 s on 16 vCPUs (Intel Xeon).", "melt, quench and vibrations of the glass with PET-MAD, 6 runs (104 atoms): 1,977 to 2,547 s each on 4 vCPUs (AMD EPYC).", "r²SCAN relaxation of the glass in the DFT code, 6 runs (104 atoms): 116 to 1,051 s each on 16 vCPUs (AMD EPYC, Intel Xeon).", "levels of the glass in the DFT code, once with HSE06 and twice with dielectric-dependent PBE0, 6 runs (104 atoms): 361 to 613 s each on 16 vCPUs (AMD EPYC, Intel Xeon).", "melt and quench of the insulator on the channel with PET-MAD, 10 runs (285 atoms): 1,681 to 1,999 s each on 16 vCPUs (AMD EPYC).", "r²SCAN relaxation of the stack in the DFT code, 10 runs (375 atoms): 446 to 1,885 s each on 16 vCPUs (AMD EPYC, Intel Xeon)."]}